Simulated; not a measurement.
{"formula": "DyCoO3", "space_group": "Pnma", "property": "refractive index and optical absorption", "method": {"name": "r²SCAN+U by independent particles, moved to HSE06's gap, without excitons, local fields, phonons or spin–orbit coupling", "program": "our DFT code"}, "notes": ["The 4f electrons of Dy are held in the core, so every transition from or to them is missing, and the real crystal can absorb light below these onsets.", "The onsets share the error of HSE06's gap. In our tests on eight compounds of Cr, Fe, Co or Ni without moments, HSE06's gap was always wider than the measured one, by 0.5 to 2.3 eV, about as much as it lay above plain r²SCAN's.", "Coordinates of k are in the reciprocal axes of the conventional cell.", "The remaining notes are on the crystal's structure and ground state.", "Dy is calculated as trivalent, with its 4f electrons held in the core, so their moment and levels are left out. Its PAW file is pslibrary's, regenerated with an added f projector that was set by agreement with VASP.", "In a compound of low-spin Fe, Co or Ni without moments, the gap in r²SCAN+U can be too wide as well as too narrow."], "caution": "Some of these results are doubtful; see the notes after them.", "structure": {"cell": {"a": 5.402, "b": 7.362, "c": 5.132}, "sites": [["Dy", "4c", 0.0687, 0.25, 0.4818], ["Co", "4a", 0, 0, 0], ["O", "4c", 0.4749, 0.25, 0.5963], ["O", "8d", 0.2004, 0.5489, 0.6955]], "relaxed_in": "r²SCAN+U (U = 2.3 eV on Co)", "starting_structure": "a measured one from the Crystallography Open Database"}, "values": {"refractive_index_at_long_wavelengths": 2.35, "electronic_permittivity": 5.51, "refractive_index_at_589_nm": 2.48, "refractive_index_at_589_nm_by_polarisation": {"along a": 2.51, "along b": 2.45, "along c": 2.46}, "birefringence_at_long_wavelengths": 0.047, "birefringence_at_589_nm": 0.06, "abbe_number": 12, "onset_of_direct_absorption_at_1_per_μm_eV": 3.26, "onset_above_band_gap_eV": 0.11, "onset_of_direct_absorption_at_10_per_μm_eV": 3.47, "direct_absorption_at_589_nm_per_μm": 0, "efficiency_of_an_ideal_solar_cell_0.5_μm_thick_by_direct_absorption_percent": 2.5}, "ground_state": {"method": "r²SCAN+U", "program": "our DFT code", "energy_above_hull_meV_per_atom": 0, "magnetic_order_without_4f_moments": "none"}, "notes_on_the_results": {"notes": ["The shift to HSE06's gap, of 1.24 eV, is probably set by d or f levels. It would then be false for the other transitions, and this spectrum far from the real one.", "Every transition is moved up by 1.24 eV, which makes the least direct gap 3.17 eV, as in HSE06. The band gap in HSE06 is 3.15 eV, and without phonons nothing is absorbed between the two.", "The transition across r²SCAN+U's least direct gap, at a point near k = (0, 0.18, 0), is weak: its Kane energy 2|p|²/m is 0.03 eV, as a mean over polarisations (0.00 along a, 0.00 along b and 0.10 along c). The first transition at that point whose mean Kane energy is 1 eV or more lies 0.54 eV higher.", "The polarisations' onsets lie close together: their spread, from where one reaches 1 per μm to where all do, is 0.07 eV.", "Up to 10 eV, the mean ε₂, smoothed by 0.1 eV, has peaks of 6.0 at 4.3 eV and 4.2 at 7.3 eV.", "Sunlight (AM1.5G) offers 1.2 mA/cm² above the band gap of 3.15 eV, of which a film 500 nm thick on a mirror, with no reflection at its front, absorbs 1.0. With only the radiative loss of a perfect absorber with that gap, a film's efficiency would be 2.5%.", "If this gap lies between the filled and the empty d levels of Co, HSE06 may overstate it, since in pyrite it sets such levels over 1 eV farther apart than GW does (Zhang and Jiang, 2021, Front. Chem. 9, 747972). The onsets would then be too high, and the index too low.", "The remaining notes are on the crystal's structure and ground state.", "Learned potentials relaxed some other structures of this formula and put them higher, and DFT didn't calculate them, so one may still be lower."], "on_the_method": {"known_error": "In our test on pyrite, in which so large a shift was set by d levels, this method put the edge of absorption over 1 eV too high."}}, "run_times": {"this_property": ["Our DFT code, HSE06 single point with band energies (20 atoms, 54 k-points, bands at 11 k-points): 4.6 min on 16 vCPUs (AMD EPYC).", "Our DFT code, r²SCAN+U single point with independent-particle optics (20 atoms, 200 k-points, 100-point k-mesh for the optics, 182 bands, k·p interpolation between the k-points): 1.9 min on 4 vCPUs (AMD EPYC).", "Our DFT code, r²SCAN+U single point with independent-particle optics (20 atoms, 200 k-points, 1 k-point for the optics, 67 empty bands): 42 s on 4 vCPUs (AMD EPYC).", "Together these used 84 vCPU-minutes."]}}